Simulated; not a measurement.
{"material": "amorphous Ge₄₇Se₅₃", "family": "selector and phase-change alloys", "design": {"base": "Ge", "second": "Se", "second_percent": 53, "third": null, "third_percent": 0, "fourth": null, "fourth_percent": 0}, "nominal_atomic_percent": {"Ge": 47.0, "Se": 53.0}, "method": "One cell of this glass, which learned potentials quenched from the melt and DFT then relaxed. One cell's values scatter about the glass's. The melts were cooled under a load, which was chosen to bring six trial glasses near their measured densities. So fast a quench leaves more disorder than a real glass has, and the composition may really crystallise or unmix. VASP then calculated the cells in r²SCAN+rVV10 at one k-point, without spin. A cell counts as relaxed if no force is over 0.15 eV/Å. A learned potential proposes how the ions follow a strain or a field, and directions in which it slides are pinned. That can leave one cell's modulus a fifth too high. The moduli are Voigt's averages, an upper bound. Neighbours are counted within 0.4 Å of the sum of their covalent radii but not across four-membered rings, and their means are over the atoms. The mean bond length averages each kind of bond's median. The formation energy is from the elements' crystals and molecules, whose runs had their own cutoff and k-meshes, with no correction. The electrons' responses are plain r²SCAN's. The spectrum is of independent electrons on a finer mesh, with the empty bands raised by HSE06's shift. Tauc's line is fitted where α is 100,000 to 400,000 per cm. The index is at 1550 nm, from that spectrum alone. The index leaves out the defects' absorption, below the Tauc gap or under 0.25 eV in r²SCAN. A nearly gapless cell's index can be a fifth from the others'.", "check_against_measurements": {"summary": "Against measurements on chalcogenide films and glasses, this method's mean error, and its root-mean-square error in a change, were: density 3% low and 4% (32 cases, and 1 with no value); Young's modulus 14% low and 20% (32 cases); index 7% high and 11% (18 cases); dielectric constant κ 4% high and 24% (8 cases, and 2 with no value); Tauc gap 22% low and 29% (27 cases). Over amorphous materials of all sorts, they were 1% high and 2% for 50 bond lengths, and 1% high and 13% for 53 coordination numbers. Between like materials the Tauc gap did no better than predicting no change. There were too few cases to judge dielectric constant κ. No formation energy or thermal conductivity was compared.", "properties": {"density": {"bar": "met", "least_change_taken_as_resolved": "10%"}, "Young's modulus": {"bar": "missed, with an error in a change of 20%, against a bar of 13% and 44% for predicting no change", "least_change_taken_as_resolved": "22%"}, "refractive index": {"bar": "missed, with an error in a change of 11%, against a bar of 3.5% and 22% for predicting no change", "least_change_taken_as_resolved": "13%"}, "mean bond length": {"bar": "missed, with an error in a change of 2.7% among films, against a bar of 2% and 22% for predicting no change", "least_change_taken_as_resolved": "4%"}, "mean coordination number": {"bar": "missed, with an error in a change of 13% (15% among films), against a bar of 10% and 69% for predicting no change", "least_change_taken_as_resolved": "17%"}}, "failed": {"Tauc gap, between like materials": "an error in a change of 29%, against a bar of 9% and 24% for predicting no change"}}, "atoms_in_the_cell": {"Ge": 47, "Se": 53}, "density_g_per_cm3": 4.707, "youngs_modulus_gpa": 28.934, "mean_coordination": 2.96, "mean_bond_length_angstrom": 2.458, "formation_energy_ev_per_atom": -0.137, "static_dielectric_constant": 18.889, "refractive_index": 3.313, "tauc_gap_ev": 0.848, "bulk_modulus_gpa": 21.914, "shear_modulus_gpa": 11.303, "electronic_dielectric_constant": 10.256, "hse06_gap_between_levels_at_gamma_ev": 0.697, "failures": [], "structure_from_the_learned_potential": {"cubic_cell_side_angstrom": 13.833, "positions_angstrom": {"Ge": [[11.753, 8.065, 2.415], [1.29, 9.226, 10.404], [10.041, 11.067, 4.481], [6.644, 2.871, 3.445], [9.407, 1.653, 12.537], [2.415, 13.338, 10.461], [4.581, 0.524, 9.625], [0.59, 4.758, 11.331], [8.672, 6.764, 12.531], [11.128, 11.463, 13.05], [8.594, 9.024, 4.813], [5.411, 1.468, 11.765], [0.101, 2.328, 3.863], [7.916, 13.564, 5.739], [4.268, 10.638, 3.256], [9.169, 6.078, 2.689], [3.141, 5.534, 0.399], [6.154, 13.512, 7.645], [1.397, 1.932, 0.739], [7.259, 4.459, 10.105], [1.581, 7.539, 0.93], [13.314, 13.022, 4.667], [10.42, 12.213, 2.276], [4.079, 7.218, 9.803], [11.365, 0.077, 12.304], [7.114, 11.53, 8.844], [6.674, 0.538, 2.381], [5.399, 5.744, 13.123], [0.346, 7.4, 8.964], [8.338, 0.275, 0.534], [1.854, 10.292, 0.903], [5.136, 7.356, 7.043], [8.814, 5.004, 0.416], [3.326, 6.29, 3.734], [3.794, 10.786, 8.06], [9.58, 9.433, 9.332], [8.809, 3.13, 7.237], [12.852, 1.772, 6.917], [4.474, 12.586, 13.756], [11.592, 2.541, 9.025], [6.383, 7.775, 4.848], [2.374, 1.0, 6.138], [0.261, 0.832, 10.626], [12.41, 7.855, 12.141], [11.764, 8.676, 6.596], [5.604, 2.2, 7.012], [7.665, 2.097, 10.804]], "Se": [[4.667, 2.3, 4.829], [10.055, 12.591, 6.306], [4.891, 8.006, 2.921], [1.858, 10.561, 3.313], [12.198, 6.657, 10.086], [8.517, 2.064, 5.058], [13.412, 6.458, 13.792], [12.106, 13.513, 9.998], [10.777, 4.341, 7.284], [8.753, 1.259, 8.757], [6.299, 13.046, 12.362], [3.664, 5.673, 5.957], [13.455, 9.973, 11.899], [1.108, 6.92, 3.243], [13.638, 7.195, 6.682], [7.784, 9.714, 7.507], [8.928, 11.692, 10.333], [2.428, 3.675, 12.84], [6.891, 4.532, 7.676], [9.158, 8.467, 2.368], [10.29, 0.719, 2.019], [3.597, 2.354, 8.357], [4.989, 4.953, 10.836], [13.287, 1.607, 12.771], [1.397, 0.377, 3.531], [11.87, 1.41, 4.695], [10.517, 3.484, 13.678], [6.756, 3.896, 0.068], [8.795, 6.246, 10.209], [3.185, 8.893, 6.85], [13.739, 3.532, 1.906], [0.769, 3.281, 5.98], [4.509, 10.321, 0.655], [7.481, 5.656, 4.352], [1.623, 11.315, 9.16], [11.382, 5.764, 3.358], [12.447, 11.434, 1.335], [4.374, 0.206, 1.771], [2.3, 12.854, 12.771], [0.408, 2.905, 9.452], [8.863, 11.688, 0.468], [6.587, 7.806, 13.032], [4.286, 12.448, 6.434], [2.029, 5.728, 9.27], [10.233, 8.558, 12.802], [5.138, 10.739, 9.992], [12.179, 9.809, 4.521], [7.244, 12.434, 3.734], [11.759, 10.239, 8.303], [2.977, 8.385, 11.774], [9.773, 7.437, 6.227], [3.803, 4.383, 2.376], [0.294, 13.508, 7.071]]}}, "structure_relaxed_by_dft": {"cubic_cell_side_angstrom": 13.892, "positions_angstrom": {"Ge": [[11.795, 8.042, 2.394], [1.181, 9.203, 10.374], [10.241, 11.098, 4.474], [6.678, 2.819, 3.548], [9.409, 1.723, 12.612], [2.397, 13.424, 10.67], [4.559, 0.549, 9.703], [0.715, 4.861, 11.326], [8.713, 6.746, 12.697], [10.947, 11.502, 12.97], [8.653, 9.178, 4.813], [5.365, 1.629, 11.839], [0.135, 2.383, 3.904], [8.032, 13.506, 5.904], [4.241, 10.841, 3.039], [9.14, 6.127, 2.753], [3.128, 5.508, 0.376], [6.054, 13.635, 7.819], [1.405, 1.99, 0.854], [7.3, 4.554, 10.144], [1.634, 7.571, 0.855], [13.29, 13.152, 4.752], [10.465, 12.174, 2.228], [4.057, 7.191, 9.681], [11.326, 0.088, 12.404], [7.088, 11.659, 8.946], [6.801, 0.504, 2.452], [5.394, 5.729, 13.182], [0.289, 7.351, 8.94], [8.379, 0.288, 0.53], [1.93, 10.31, 0.514], [5.194, 7.39, 7.036], [8.791, 5.01, 0.528], [3.421, 6.371, 3.699], [3.777, 10.765, 8.241], [9.569, 9.465, 9.243], [8.88, 3.244, 7.322], [12.98, 1.798, 6.991], [4.544, 12.7, 13.812], [11.664, 2.596, 9.084], [6.437, 7.919, 4.843], [2.471, 1.026, 6.216], [0.216, 0.832, 10.832], [12.422, 7.785, 12.191], [11.817, 8.663, 6.565], [5.688, 2.228, 6.909], [7.649, 2.206, 10.88]], "Se": [[4.633, 2.031, 4.72], [10.344, 12.663, 6.237], [4.92, 8.128, 2.907], [1.821, 10.874, 2.887], [12.246, 6.538, 10.153], [8.54, 2.083, 5.184], [13.45, 6.46, 13.885], [12.139, 13.579, 10.103], [10.917, 4.386, 7.347], [8.826, 1.366, 8.864], [6.304, 13.218, 12.36], [3.835, 5.657, 5.891], [13.368, 9.938, 11.847], [1.224, 7.069, 3.229], [13.589, 7.066, 6.675], [7.791, 9.961, 7.445], [8.974, 11.704, 10.376], [2.447, 3.612, 12.9], [7.126, 4.82, 7.767], [9.204, 8.512, 2.368], [10.421, 0.625, 1.984], [3.59, 2.305, 8.291], [5.007, 4.965, 10.867], [13.275, 1.55, 12.977], [1.311, 0.389, 3.458], [11.938, 1.523, 4.758], [10.505, 3.451, 0.025], [6.75, 3.893, 0.093], [8.878, 6.282, 10.39], [3.119, 8.845, 7.078], [13.848, 3.667, 1.981], [0.866, 3.286, 6.034], [4.584, 10.383, 0.457], [7.342, 5.715, 4.289], [1.617, 11.355, 9.286], [11.357, 5.759, 3.393], [12.351, 11.238, 1.139], [4.484, 0.094, 1.898], [2.303, 13.151, 13.055], [0.402, 2.918, 9.635], [8.779, 11.718, 0.504], [6.603, 7.776, 13.139], [4.296, 12.391, 6.607], [2.03, 5.684, 9.111], [10.273, 8.551, 12.894], [5.221, 10.551, 10.077], [12.34, 9.789, 4.488], [7.377, 12.455, 3.792], [11.883, 10.159, 8.322], [2.886, 8.262, 11.68], [9.763, 7.532, 6.217], [3.87, 4.433, 2.372], [0.304, 13.572, 7.136]]}}, "run_times": ["melt and quench on a learned NEP in LAMMPS, and an anneal on PET-MAD-S 1.6, 6 runs (100 atoms): 844 to 1,565 s each on 4 vCPUs (AMD EPYC).", "r²SCAN+rVV10 relaxation in VASP, 6 runs (100 atoms): 319 to 1,264 s each on 16 vCPUs (AMD EPYC, Intel Xeon).", "r²SCAN response to a field in VASP, 4 runs (100 atoms): 2,264 to 3,148 s each on 16 vCPUs (AMD EPYC).", "r²SCAN+rVV10 force constants in VASP, 4 runs (100 atoms): 411 to 595 s each on 16 vCPUs (AMD EPYC, Intel Xeon).", "r²SCAN+rVV10 elastic constants in VASP, 6 runs (100 atoms): 568 to 1,225 s each on 16 vCPUs (AMD EPYC, Intel Xeon).", "HSE06 levels in VASP, 4 runs (100 atoms): 133 to 157 s each on 16 vCPUs (AMD EPYC, Intel Xeon).", "r²SCAN optical spectrum in VASP, 4 runs (100 atoms): 314 to 632 s each on 16 vCPUs (AMD EPYC, Intel Xeon)."]}